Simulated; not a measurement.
{"formula": "K2AsBr5", "space_group": "I4mm", "property": "effective masses", "method": {"name": "r²SCAN+rVV10 without spin–orbit coupling or phonons, as the bare bands' conductivity masses, averaged over each edge's carriers at 300 K", "program": "The DFT code and BoltzTraP2 26.3.1", "known_error": "In our tests against HSE06 with spin–orbit coupling, r²SCAN's mean masses were 8% off for the electrons of 12 semiconductors and 13% off for the holes of nine, which were mostly too light."}, "notes": ["A carrier's mass is the harmonic mean over directions.", "The distance to the next band is the least at one k-point, among the states within 0.1 eV of the edge.", "Coordinates of k are in the reciprocal axes of the conventional cell.", "The remaining notes are on the crystal's structure and ground state.", "The gap of a halide in r²SCAN+rVV10 is typically 25 to 35% too narrow, by our tests."], "values": {"electron_mass_mₑ": 0.59, "electron_masses_by_direction_mₑ": {"in the ab plane": 0.52, "along c": 0.83}, "electron_density_of_states_mass_mₑ": 1.6, "effective_density_of_conduction_states_at_300_K_per_cm3": 4.9e+19, "conduction_bottom_at": "zone-boundary point k = (0.5, 0, 0.5)", "distance_to_the_next_conduction_band_eV": 0.97, "hole_mass_mₑ": 2.2, "hole_masses_by_direction_mₑ": {"in the ab plane": 1.5, "along c": 47}, "hole_density_of_states_mass_mₑ": 6.1, "effective_density_of_valence_states_at_300_K_per_cm3": 3.7e+20, "valence_top_at": "zone-boundary point k = (0.5, 0.5, 0)", "distance_to_the_next_valence_band_eV": 0.33}, "structure": {"cell": {"a": 7.727, "c": 8.963}, "sites": [["K", "4b", 0, 0.5, 0], ["As", "2a", 0, 0, 0.2444], ["Br", "2a", 0, 0, 0.9842], ["Br", "8c", 0.2425, 0.2425, 0.2503]], "relaxed_in": "r²SCAN+rVV10", "starting_structure": "a calculated one from the Alexandria database"}, "ground_state": {"method": "r²SCAN+rVV10", "program": "dft", "energy_above_hull_meV_per_atom": 35, "magnetic_order": "none"}, "run_times": {"this_property": ["r²SCAN+rVV10 single point with band energies, 2 runs (8 atoms, 45 k-points): 9 s (bands at 27 k-points) and 11 s (bands at 47 k-points) on 4 vCPUs (AMD EPYC).", "r²SCAN+rVV10 single point with band energies, 4 runs (8 atoms, 45 k-points): from 11 s to 30 s (both of those: bands at 320 k-points) on 16 vCPUs, summing to 77 s.", "BoltzTraP2, band interpolation and Boltzmann transport (8 atoms, 4 bands, 452 irreducible k-points): 13 s on 4 vCPUs (AMD EPYC).", "Together these used 23 vCPU-minutes."]}}